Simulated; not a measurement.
{"formula": "Y3Cu2Au4", "space_group": "C2/m", "property": "relaxed structure and formation energy", "method": {"name": "r²SCAN", "program": "our DFT code", "known_error": "On alloys and other crystals with few anions or none in our tests, it missed measured formation enthalpies by 0.05 eV per atom and volumes by 1.5% on average. Its competing phases and elements may have used any of our builds. Put on one zero, their energies agreed within 0.13 meV per atom in nine of ten, but about one magnetic run in fifty ended in another state."}, "notes": ["A learned potential took the relaxation's first steps, and DFT finished it. No distortion of lower symmetry was looked for, except any that an order of spins or orbitals brings, so the crystal may be unstable against one.", "The values with spin–orbit coupling rest on a further run, with no atom moved. All the others leave it out. In our tests on six compounds, our DFT code and VASP differed by 0.01 eV per atom on average in the coupling's effect on the formation energy.", "The hull is built from a list of measured and predicted phases of these elements, in the same method. Most of those were relaxed by a learned potential and then loosely by DFT, which in a few left the potential's cell as it was.", "In our tests the cohesive energies of 22 transition metals missed by 0.4 eV per atom on average, and a compound carries its elements' errors in proportion.", "The states at the Fermi level are averaged over about 0.1 eV.", "A label such as Y1 counts that element's sites, in the structure's order.", "The formation energy is relative to hcp Y (ferromagnetic in r²SCAN, unlike the real metal; the moments lower that metal by about 40 meV per Y atom), fcc Cu and fcc Au.", "Our list of phases has no other structure of this formula, so none was compared."], "structure": {"cell": {"a": 10.571, "b": 4.47, "c": 8.6, "beta": 114.53}, "sites": [["Y", "2a", 0, 0, 0], ["Y", "4i", 0.3332, 0, 0.3342], ["Cu", "4i", 0.3906, 0, 0.7178], ["Au", "4i", 0.0605, 0, 0.3845], ["Au", "4i", 0.2857, 0, 0.9337]], "relaxed_in": "r²SCAN", "before_relaxation": {"source": "a calculated one from the Alexandria database", "space_group": "C2/m", "cell": {"a": 10.549, "b": 4.587, "c": 8.603, "beta": 114.68}, "sites": [["Y", "2a", 0, 0, 0], ["Y", "4i", 0.3345, 0, 0.333], ["Cu", "4i", 0.39, 0, 0.7149], ["Au", "4i", 0.0623, 0, 0.3845], ["Au", "4i", 0.2853, 0, 0.9354]]}}, "values": {"formation_energy_eV_per_atom": -0.685, "energy_above_hull_meV_per_atom": 56, "cohesive_energy_eV_per_atom": 4.45, "band_gap_eV": 0.0, "states_at_fermi_level_per_eV_per_atom": 0.55, "unenhanced_sommerfeld_coefficient_mJ_per_K2_per_mol_of_atoms": 1.31, "density_g_per_cm3": 10.61, "volume_Å3_per_atom": 20.54, "magnetic_order": "none", "formation_energy_with_spin_orbit_eV_per_atom": -0.713, "band_gap_with_spin_orbit_eV": 0.0, "states_at_fermi_level_with_spin_orbit_per_eV_per_atom": 0.53, "dimensions_of_bonding": 3, "is_polar": false, "nearest_neighbours_Å": {"Cu–Au": 2.53, "Y–Au": 3.06}, "neighbours": {"Y1": "8 Au (4 at 3.06, 2 at 3.10 and 2 at 3.30 Å), 4 Cu at 3.15 Å and 2 Y at 3.50 Å", "Y2": "8 Au at 3.08 to 3.27 Å, 4 Cu (1 at 3.10, 1 at 3.13 and 2 at 3.15 Å) and 2 Y at 3.50 Å", "Cu": "3 Au at 2.53 Å and 6 Y (1 at 3.10, 1 at 3.13 and 4 at 3.15 Å)", "Au1": "2 Cu at 2.53 Å, 1 Au at 2.77 Å and 6 Y at 3.09 to 3.18 Å", "Au2": "1 Cu at 2.53 Å, 2 Au at 2.75 Å and 6 Y at 3.06 to 3.30 Å"}, "lowest_mixture_of_other_formulas": [{"formula": "Y7Au10", "space_group": "Cmce", "share_of_atoms": 0.63, "formation_energy_eV_per_atom": -0.939, "structure_is_by_analogy": true}, {"formula": "YCu4Au", "space_group": "F-43m", "share_of_atoms": 0.333, "formation_energy_eV_per_atom": -0.343, "structure_is_by_analogy": true}, {"formula": "YAu", "space_group": "Cmcm", "share_of_atoms": 0.037, "formation_energy_eV_per_atom": -0.957, "structure_is_from": "the Materials Project"}], "energy_above_that_mixture_meV_per_atom": 56}, "notes_on_the_results": {"notes": ["No lower state came from starting with parallel or opposed spins."]}, "run_times": {"relaxation_and_ground_state": ["The learned potential PET-MAD, first guess at the structure, which DFT may not use (9 atoms): 13 s on 4 vCPUs (AMD EPYC).", "Our DFT code, r²SCAN single point, 4 runs (9 atoms): from 6 s to 12 s (both of those: 192 k-points, light settings) on 4 vCPUs (AMD EPYC), summing to 34 s.", "Our DFT code, r²SCAN single point, 9 runs: from 4 s (9 atoms, 192 k-points, spin-polarised, light settings) to 49 s (18 atoms, 96 k-points, spin-polarised, light settings) on 16 vCPUs, summing to 2.5 min.", "Our DFT code, r²SCAN relaxation, 2 runs (9 atoms): 14 s (192 k-points, 6 steps) and 29 s (525 k-points, 5 steps) on 16 vCPUs (Intel Xeon).", "Our DFT code, r²SCAN single point with band energies (9 atoms, 240 k-points, bands at 314 k-points): 18 s on 16 vCPUs (Intel Xeon).", "Our DFT code, r²SCAN single point with density of states (9 atoms, 108 k-points, 864-point k-mesh for the density of states): 16 s on 16 vCPUs (Intel Xeon).", "Our DFT code, r²SCAN+SOC single point with density of states (9 atoms, 108 k-points, 864-point k-mesh for the density of states): 53 s on 16 vCPUs (Intel Xeon).", "Together these used 78 vCPU-minutes."]}}